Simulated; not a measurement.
{"formula": "Ba6Pt2S", "space_group": "R-3", "property": "orbital make-up of the electronic states", "method": {"name": "r²SCAN, with Löwdin's projections of the states", "program": "our DFT code", "known_error": "In our tests on 61 crystals, our DFT code and VASP agreed within 0.05 eV on a centre and 1 point on a share nine times in ten, but another choice of orbitals often changes a share by 10 to 60% of itself, and typically moves a centre by 0.1 eV, or by 0.3 for an early metal's d and 0.7 for a metal's p."}, "notes": ["Our DFT code projects the states on free atoms' orbitals, made orthogonal by Löwdin's method, and our own script averages over energy, so counts and shares are approximate.", "A shell's centre is the mean energy of the middle 80% of its filled states, over all its element's atoms, and its marks are the means around their 10% and 90% points. Its count includes its share of the bonds, so a formally empty shell has one too.", "Energies are from the Fermi level, and states are counted down to −12 eV, or −17 for Ba 5p and S 3p. A shell may have gaps between its marks, so its centre is a mean and needn't be a level. Weight in a distant band can pull a mark far out, and the centre too.", "Densities of states are of both spins, and are converged to about 5%, except beside narrow peaks and in dips. Those at the Fermi level are averaged over about 0.1 eV, so beside a steep edge they take in its tail.", "The rest of the states lies in shells that aren't named, such as most elements' outer s, or in no orbital, as between the atoms. Most metals' empty p shells aren't projected on, so their neighbours' counts and shares take in part of that weight.", "The empty d shell of Ba is projected on for the shares, and not for the counts.", "The d shell of Ba is wide enough to take in part of the neighbours' states, so its weight at the Fermi level can be too high.", "These states are calculated without spin–orbit coupling, which would split Ba 5p and Pt 5d."], "structure": {"cell": {"a": 7.92, "c": 23.165}, "sites": [["Ba", "18f", 0.012, 0.3133, 0.9116], ["Pt", "6c", 0, 0, 0.1745], ["S", "3a", 0, 0, 0]], "relaxed_in": "r²SCAN", "starting_structure": "a calculated one from the Alexandria database"}, "values": {"filled_shells": {"Ba 5p": {"electrons_per_atom": 6.0, "centre_eV": -14.36, "lower_mark_eV": -14.6, "upper_mark_eV": -14.1}, "Pt 5d": {"electrons_per_atom": 9.5, "centre_eV": -2.96, "lower_mark_eV": -3.2, "upper_mark_eV": -2.8}, "S 3p": {"electrons_per_atom": 5.5, "centre_eV": -3.51, "lower_mark_eV": -3.9, "upper_mark_eV": -2.7}}, "states_at_the_fermi_level_per_eV_per_atom": 0.78, "mean_states_per_eV_per_atom_in_ranges_from_the_fermi_level": {"−1.5 to 0 eV": 0.44, "−0.3 to 0 eV": 0.74, "0 to 0.3 eV": 0.74, "0 to 1.5 eV": 1.15}, "shares_at_the_fermi_level_percent": {"Ba 5d": 66, "S 3p": 2, "Pt 5d": 2, "the rest": 30}, "states_at_the_fermi_level_per_eV_per_atom_of_its_element": {"Ba 5d": 0.77, "Pt 5d": 0.058, "S 3p": 0.15}}, "ground_state": {"method": "r²SCAN", "program": "our DFT code", "energy_above_hull_meV_per_atom": 94, "magnetic_order": "none"}, "notes_on_the_results": {"notes": ["Within 1.5 eV of the Fermi level the density of states, per eV and atom and averaged over about 0.1 eV, is highest (1.87) at +1.15 eV. Unaveraged, it is under 0.002, as in a gap or a very light band, from about −2.62 to −1.47 eV."]}, "run_times": {"this_property": ["Our DFT code, r²SCAN single point with density of states, 2 runs (9 atoms, 6×6×6 k-mesh, 10×10×10 k-mesh for the density of states): 56 to 67 s each on 16 vCPUs (Intel Xeon).", "Of these, the runs added for the analysis of the shells (methods run: r²SCAN) used 18 vCPU-minutes.", "Of these, the runs added for the analysis of the Fermi level (methods run: r²SCAN) used 15 vCPU-minutes.", "A calculation may also rest on runs that weren't added for it."]}}